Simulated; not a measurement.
{"formula": "BiCuIrO5", "space_group": "P-1", "property": "magnetic ground state among collinear orders", "method": {"name": "r²SCAN+U (U = 3 eV on Cu)", "program": "dft", "known_error": "It can choose the wrong order, or give one to a crystal that really has none, and on three antiferromagnets of divalent Cu in our tests, r²SCAN with a U made the strongest coupling 1.3 to 1.9 times the measured one. Its competing phases and elements may have used any of our builds. Put on one zero, their energies agreed within 0.13 meV per atom in nine of ten, but about one magnetic run in fifty ended in another state."}, "notes": ["The moments are spins alone, and a site's is that within a sphere whose radius is about 0.4 of its atom's shortest bond. That holds only a third to three quarters of a 4d or 5d ion's spin.", "A label such as Ir2 counts that element's sites, in the structure's order.", "The values leave out spin–orbit coupling.", "The magnetic orders were compared without spin–orbit coupling, which is strong on Ir, and can change which is lowest.", "With a U, an order of the d orbitals can distort a crystal far more than it really does."], "caution": "Some of these results are doubtful; see the notes after them.", "structure": {"cell": {"a": 6.04, "b": 6.136, "c": 6.279, "alpha": 102.08, "beta": 117.78, "gamma": 100}, "sites": [["Bi", "2i", 0.1589, 0.4846, 0.8206], ["Cu", "2i", 0.3465, 0.9995, 0.6356], ["Ir", "1a", 0, 0, 0], ["Ir", "1h", 0.5, 0.5, 0.5], ["O", "2i", 0.0275, 0.9156, 0.2943], ["O", "2i", 0.177, 0.3356, 0.172], ["O", "2i", 0.2617, 0.6617, 0.5609], ["O", "2i", 0.3086, 0.9222, 0.0538], ["O", "2i", 0.4202, 0.3336, 0.7086]], "relaxed_in": "r²SCAN+U (U = 3 eV on Cu)", "starting_structure": "a calculated one from the Alexandria database"}, "values": {"magnetic_order": "antiferromagnetic", "kind_of_order_is_decided_in_this_method": false, "net_moment_μB_per_formula_unit": 0.0, "site_moments_μB": {"Cu": [0.63, -0.63], "Ir2": [0.09, -0.09], "Ir1": [0.41, -0.41], "O4": [0.07, -0.07], "O3": [0.06, -0.06], "O5": [0.07, -0.07]}, "with_spin_orbit": null, "without_it_on_the_same_k_points": null, "list_of_orders": [{"order": "the ground state's order (spins opposed in none of the Cu–Cu pairs at 3.05 Å, all of the Cu–Ir1 pairs at 3.52 Å and all of the Cu–Cu pairs at 3.71 Å)", "energy_meV_per_magnetic_atom": -27}, {"order": "spins opposed in none of the Cu–Cu pairs at 3.05 Å, all of the Cu–Ir1 pairs at 3.52 Å and none of the Cu–Cu pairs at 3.71 Å", "energy_meV_per_magnetic_atom": -25}, {"order": "spins opposed in all of the Cu–Cu pairs at 3.05 Å, all of the Cu–Ir1 pairs at 3.52 Å and none of the Cu–Cu pairs at 3.71 Å (0.5 μB on Ir)", "energy_meV_per_magnetic_atom": -20}, {"order": "parallel spins", "energy_meV_per_magnetic_atom": 0}]}, "ground_state": {"method": "r²SCAN+U", "program": "dft", "energy_above_hull_meV_per_atom": 20}, "notes_on_the_results": {"notes": ["By their coarse meshes of k-points, the list's energies can be several meV off.", "The crystal's relaxation began in space group C2/c with 16 atoms in the primitive cell, and didn't keep that symmetry.", "The magnetic order is undecided, since the lowest states are too close to rank with confidence. One of them has a net moment of 0.5 μB per formula unit, and the values are for another. Spins are parallel out to 3.05 Å, and opposed in all of the Cu–Ir1 pairs at 3.52 Å and in all at 3.54 Å. The spins form alternating (101) layers, 3.0 Å apart.", "This is the lowest state found from 34 collinear starts. The list's distances and energies, per magnetic atom, are from rougher runs with fewer k-points, on one structure close to the final one. The comparison of the orders puts this state 22 meV per magnetic atom below parallel spins. The list leaves out further states, from −7.0 up. The atoms that count as magnetic here are all of the Cu and half of the Ir.", "Parallel spins gain 383 meV per magnetic atom in a state that another run of the search reached, and that their final run lacks. The comparison of the orders is with that run, which may have another k-mesh and has a net moment of 1.5 μB per formula unit, against their final run's 2.1. So the difference isn't counted as a coupling of the spins, and parallel ones may lie lower still.", "The electrons with a U may settle in several states, and this is the lowest that a search found in this cell. The orbitals with a U have less symmetry than the starting structure, and the atoms were free to follow.", "The crystal comes out as a metal with its U, which suits insulators: a U favours moments, and an order of charges or orbitals that would open a gap can be missed."]}}